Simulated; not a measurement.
{"formula": "CuInGeSe4", "space_group": "I-4", "property": "electronic permittivity and Born charges", "method": {"name": "HSE06 perturbation theory, with the ions held, on the structure from r²SCAN+rVV10", "program": "dft", "known_error": "In our tests of HSE06 on 19 crystals without moments, the electronic permittivity was typically 2% from the measured one, and at worst 35% too low."}, "notes": ["Those differ slightly, which adds to the error of any difference between the runs, and can by itself fail a check.", "The indices and the reflectance, at normal incidence, hold well below the gap and above the vibrations, and the polarisability is by Clausius and Mossotti's relation. A single permittivity is a mean over directions, and the single index and the reflectance follow from the mean electronic permittivity. The principal indices are listed lowest first, and the birefringence is their spread.", "Tensors have x along a and y in the plane of a and b, and a Born tensor is that of the atom at its site's listed position, with a row for each direction of the field.", "The structure's stability wasn't tested in HSE06.", "The remaining notes are on the crystal's structure and ground state.", "r²SCAN+rVV10 puts Cu's and Ag's filled d levels too high, so such a compound's gap is typically 0.6 to 1.1 eV too narrow, and can close."], "caution": "Some of these results are doubtful; see the notes after them.", "values": {"electronic_permittivity": 7.37, "refractive_index": 2.72, "principal_refractive_indices": [2.7, 2.7, 2.745], "birefringence": 0.045, "reflectance_below_the_gap": 0.213, "electronic_polarisability_Å3_per_formula_unit": 28.5, "electronic_permittivity_tensor": [[7.29, 0, 0], [0, 7.29, 0], [0, 0, 7.54]], "born_charges_e": [{"site": "Cu", "mean": 0.81, "tensor": [[0.85, 0.1, 0], [-0.1, 0.85, 0], [0, 0, 0.72]]}, {"site": "In", "mean": 2.91, "tensor": [[2.88, 0.71, 0], [-0.71, 2.88, 0], [0, 0, 2.97]]}, {"site": "Ge", "mean": 2.71, "tensor": [[2.53, -0.42, 0], [0.42, 2.53, 0], [0, 0, 3.07]]}, {"site": "Se", "mean": -1.61, "tensor": [[-1.86, -0.19, 0.6], [0.01, -1.27, -0.04], [0.72, -0.23, -1.69]]}]}, "structure": {"cell": {"a": 5.744, "c": 10.655}, "sites": [["Cu", "2a", 0, 0, 0], ["In", "2b", 0, 0, 0.5], ["Ge", "2c", 0, 0.5, 0.25], ["Se", "8g", 0.2372, 0.232, 0.137]], "relaxed_in": "r²SCAN+rVV10", "starting_structure": "a calculated one from the Materials Project"}, "ground_state": {"method": "r²SCAN+rVV10", "program": "dft", "energy_above_hull_meV_per_atom": 0, "magnetic_order": "none"}, "notes_on_the_results": {"notes": ["The field's first k-mesh was too coarse, so HSE06's response is from a finer one.", "Where the gap without exact exchange is narrow or closed, as it is here, HSE06's electronic permittivity can be far off."]}, "run_times": {"this_property": ["HSE06 single point (7 atoms, 4×4×4 k-mesh): 20 s on 16 vCPUs (AMD EPYC).", "HSE06 DFPT permittivity and Born charges with their ground state (7 atoms, 4×4×4 k-mesh): 8.9 min on 16 vCPUs (AMD EPYC).", "r²SCAN DFPT permittivity and Born charges with their ground state (7 atoms, 4×4×4 k-mesh): 3.2 min on 4 vCPUs (AMD EPYC).", "r²SCAN DFPT permittivity and Born charges with their ground state (7 atoms, 128 k-points, 9×9×9 k-mesh for the density and further k-points of its own for the field's response): 85 s on 16 vCPUs (AMD EPYC).", "HSE06 DFPT permittivity and Born charges with their ground state (7 atoms, 6×6×6 k-mesh, further k-points of its own for the field's response): 2.2 min on 32 vCPUs (AMD EPYC).", "Together these used 4.2 vCPU-hours."]}}